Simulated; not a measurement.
{"formula": "Sc2MgAl", "space_group": "Fm-3m", "property": "relaxed structure and formation energy", "method": {"name": "r²SCAN", "program": "dft", "known_error": "On alloys and other crystals with few anions or none in our tests, it missed measured formation enthalpies by 0.05 eV per atom and volumes by 1.5% on average. Its competing phases and elements may have used one too. Put on one zero, their energies agreed within 0.13 meV per atom in nine of ten, but about one magnetic run in fifty ended in another state."}, "notes": ["A learned potential took the relaxation's first steps, and DFT finished it. No distortion of lower symmetry was looked for, except any that an order of spins or orbitals brings, so the crystal may be unstable against one.", "The hull is built from a list of measured and predicted phases of these elements, in the same method. Most of those were relaxed by a learned potential and then loosely by DFT, which in a few left the potential's cell as it was.", "In our tests the cohesive energies of 22 transition metals missed by 0.4 eV per atom on average, and a compound carries its elements' errors in proportion.", "The states at the Fermi level are averaged over about 0.1 eV.", "The formation energy is relative to hcp Sc (ferromagnetic in r²SCAN, unlike the real metal; the moments lower it by about 40 meV per atom), hcp Mg and fcc Al.", "Our list of phases has no other structure of this formula, so none was compared.", "The relaxed crystal is itself among the listed phases, one from the Materials Project."], "caution": "Some of these results are doubtful; see the notes after them.", "values": {"formation_energy_eV_per_atom": -0.3, "energy_above_hull_meV_per_atom": 0, "cohesive_energy_eV_per_atom": 3.64, "band_gap_eV": 0.0, "states_at_fermi_level_per_eV_per_atom": 0.61, "unenhanced_sommerfeld_coefficient_mJ_per_K2_per_mol_of_atoms": 1.44, "density_g_per_cm3": 2.82, "volume_Å3_per_atom": 20.77, "magnetic_order": "none", "list_of_orders": [{"order": "parallel spins", "energy_meV_per_magnetic_atom": -0.8}, {"order": "no moments", "energy_meV_per_magnetic_atom": 0}], "dimensions_of_bonding": 3, "is_polar": false, "nearest_neighbours_Å": {"Sc–Al": 3.0, "Sc–Mg": 3.0}, "neighbours": {"Sc": "4 Al at 3.00 Å, 4 Mg at 3.00 Å and 6 Sc at 3.46 Å", "Mg": "8 Sc at 3.00 Å and 6 Al at 3.46 Å", "Al": "8 Sc at 3.00 Å and 6 Mg at 3.46 Å"}, "lowest_mixture_of_other_formulas": [{"formula": "Sc3MgAl2", "space_group": "P-3m1", "share_of_atoms": 0.6, "formation_energy_eV_per_atom": -0.37, "structure_is_from": "our own calculations"}, {"formula": "Sc4Mg3Al", "space_group": "P4/mmm", "share_of_atoms": 0.4, "formation_energy_eV_per_atom": -0.163, "structure_is_by_analogy": true}], "energy_above_that_mixture_meV_per_atom": -13}, "structure": {"cell": {"a": 6.927}, "sites": [["Sc", "8c", 0.25, 0.25, 0.25], ["Mg", "4a", 0, 0, 0], ["Al", "4b", 0.5, 0.5, 0.5]], "relaxed_in": "r²SCAN", "before_relaxation": {"source": "a calculated one from the Materials Project", "space_group": "Fm-3m", "cell": {"a": 6.929}, "sites": [["Sc", "8c", 0.25, 0.25, 0.25], ["Mg", "4a", 0, 0, 0], ["Al", "4b", 0.5, 0.5, 0.5]]}}, "notes_on_the_results": {"notes": ["This is the lowest state found from eight collinear starts. The list's distances and energies, per Sc, are from rougher runs with fewer k-points, on the structure relaxed from parallel spins. With the two compared states relaxed and with the full k-points, the lowest of them loses its moments."]}, "run_times": {"relaxation_and_ground_state": ["The learned potential PET-MAD, first guess at the structure, which DFT may not use (4 atoms): 10 s on 4 vCPUs (Intel Xeon).", "r²SCAN single point, 12 runs: from 4 s (4 atoms, 8×8×8 k-mesh, light settings) to 13 s (8 atoms, 256 k-points, spin-polarised, light settings) on 4 vCPUs (AMD EPYC), summing to 1.7 min.", "r²SCAN relaxation, 2 runs (4 atoms, 4 steps): 8 s (432 k-points) and 13 s (14×14×14 k-mesh) on 4 vCPUs (AMD EPYC).", "r²SCAN relaxation, 4 runs (4 atoms, 14×14×14 k-mesh, spin-polarised, 4 steps): 8 to 11 s each on 16 vCPUs (AMD EPYC), summing to 35 s.", "r²SCAN single point with band energies (4 atoms, 8×8×8 k-mesh, bands at 108 k-points): 7 s on 4 vCPUs (AMD EPYC).", "Together these used 19 vCPU-minutes."]}}